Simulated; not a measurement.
{"formula": "La2Ni2Zn", "space_group": "Immm", "property": "Bader charges", "method": {"name": "r²SCAN, with Bader's analysis of the density", "program": "our DFT code", "known_error": "In our tests on over 100 crystals, our DFT code's and VASP's mean charges of an element differed by 0.01 e in the median, and by about 0.3 e at most, in perchlorates, where our DFT code's match a calculation with all the electrons."}, "notes": ["A Bader charge is not an oxidation state: in a salt it's usually smaller, and in an alloy it also counts how the atoms share the space.", "Our own script averages the atoms' charges, and gives any maximum of the density on a bond between two like atoms of a non-metal or metalloid to those atoms.", "Electrons between the atoms, as in an electride, count as an atom's unless the density has a maximum there."], "structure": {"cell": {"a": 4.409, "b": 5.48, "c": 8.417}, "sites": [["La", "4i", 0, 0, 0.3033], ["Ni", "4g", 0, 0.2474, 0], ["Zn", "2b", 0, 0.5, 0.5]], "relaxed_in": "r²SCAN", "starting_structure": "a calculated one from the Materials Project"}, "values": {"mean_charges_e": {"La": 1.13, "Ni": -0.89, "Zn": -0.49}, "mean_basin_volumes_Å3": {"La": 22.9, "Ni": 18.5, "Zn": 18.9}}, "ground_state": {"method": "r²SCAN", "program": "our DFT code", "energy_above_hull_meV_per_atom": 3, "magnetic_order": "none"}, "run_times": {"this_property": ["Our DFT code, r²SCAN single point with Bader charges (5 atoms, 864 k-points): 33 s on 4 vCPUs (Intel Xeon)."]}}